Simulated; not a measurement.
{"formula": "HfRu", "space_group": "Pm-3m", "property": "surface energy and work function", "of": {"face": "(1 1 1)", "termination": "half a plane of Ru, with Hf at 0.93 Å beneath it as cut"}, "method": {"name": "r²SCAN on a slab", "program": "dft", "known_error": "In our r²SCAN tests, work functions were 0.2 eV too low on average and up to 0.7 (37 faces of 16 crystals), and five elements' mean surface energies within 21% of measurement; compounds' are untested."}, "notes": ["The surface stress is rough: in our test on one face of a metal, it went from 0.8 to 1.9 N/m with the mesh and the thickness.", "The cut leaves half of one plane on each side, and a face that ends in a whole plane can have very different values.", "The cut breaks 33.2 Hf–Ru (2.80 Å), 16.6 Hf–Hf (3.23 Å) and 16.6 Ru–Ru (3.23 Å) bonds per nm², for the two new faces together.", "The slab is bare and stoichiometric. A learned potential (PET-OMat) chose its cut and starting positions, from which r²SCAN relaxed it. A reconstruction may have been missed, and no other thickness was tried.", "The values leave out spin–orbit coupling."], "structure": {"cell": {"a": 3.231}, "sites": [["Hf", "1a", 0, 0, 0], ["Ru", "1b", 0.5, 0.5, 0.5]], "relaxed_in": "r²SCAN", "starting_structure": "a measured one from the Crystallography Open Database", "slab": {"atoms": 32, "thickness_A": 14.9, "surface_cell": {"a": 4.57, "b": 7.91, "gamma": 90.0}}}, "values": {"surface_energy_J_per_m2": 2.87, "work_function_eV": 3.75, "tensile_surface_stress_averaged_over_directions_N_per_m": 2.6, "outer_atoms_move_out_from_slab_middle_A": {"Ru": -0.37}}, "ground_state": {"method": "r²SCAN", "program": "dft", "energy_above_hull_meV_per_atom": 0, "magnetic_order": "none"}, "notes_on_the_results": {"notes": ["Another cut of this face gives 2.89 J/m², as the mean of its two sides."]}, "run_times": {"this_property": ["The learned potential PET-OMat, first guess at the structure, which DFT may not use (2 atoms): 10 s on 4 vCPUs (AMD EPYC).", "The learned potential PET-OMat, screening and relaxations of candidate slabs, 3 runs (at most 112 atoms): from 13 s (1 face) to 46 s (7 faces) on 16 vCPUs, summing to 81 s.", "r²SCAN relaxation in a fixed cell (14 atoms, 96 k-points, cell with vacuum, 4 steps): 66 s on 4 vCPUs (Intel Xeon 6975P-C).", "r²SCAN relaxation in a fixed cell, 3 runs (cell with vacuum): from 22 s (20 atoms, 64 k-points, 4 steps) to 50 s (32 atoms, 40 k-points, 5 steps) on 16 vCPUs (AMD EPYC), summing to 96 s.", "r²SCAN single point, 6 runs: from 16 s (4 atoms, 3,024 k-points) to 81 s (14 atoms, 204 k-points, cell with vacuum) on 4 vCPUs, summing to 4.4 min.", "r²SCAN single point, 2 runs (cell with vacuum): 27 s (20 atoms, 144 k-points) and 61 s (32 atoms, 84 k-points) on 16 vCPUs (AMD EPYC).", "Together these used 93 vCPU-minutes.", "These runs were for 4 cuts of its faces together."]}}